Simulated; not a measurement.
{"formula": "CaLa2Cu2Zn2Si4", "space_group": "Immm", "property": "electric field gradients and quadrupole couplings", "method": {"name": "r²SCAN", "program": "dft", "known_error": "In our tests on 74 crystals, 83 quadrupole couplings of various elements lay typically 10% from the measured ones, and within 25% four times in five, though small ones can be far off."}, "notes": ["The gradients are for atoms at rest. Vzz is the tensor's principal value of largest size. A coupling is the size of eQVzz/h, for the isotope's tabulated quadrupole moment Q (Stone, IAEA, INDC(NDS)-0833, 2021). A site's number counts its element's sites in the structure's order."], "values": {"sites": {"Ca": {"Vzz_1e21_V_per_m2": 0.71, "asymmetry": 0.74, "isotope": "43Ca", "quadrupole_coupling_size_MHz": 0.699, "highest_NQR_line_MHz": 0.141}, "La": {"Vzz_1e21_V_per_m2": -5.2, "asymmetry": 0.34, "isotope": "139La", "quadrupole_coupling_size_MHz": 25.9, "highest_NQR_line_MHz": 5.48}, "Cu": {"Vzz_1e21_V_per_m2": 5.66, "asymmetry": 0.45, "Vzz_axis": "along b", "isotope": "63Cu", "quadrupole_coupling_size_MHz": 30.1, "highest_NQR_line_MHz": 15.5}, "Zn": {"Vzz_1e21_V_per_m2": -3.14, "asymmetry": 0.29, "isotope": "67Zn", "quadrupole_coupling_size_MHz": 9.26, "highest_NQR_line_MHz": 2.73}, "Si1": {"Vzz_1e21_V_per_m2": -0.95, "asymmetry": 0.1}, "Si2": {"Vzz_1e21_V_per_m2": 0.09, "asymmetry": 0.31}}}, "structure": {"cell": {"a": 4.169, "b": 4.252, "c": 24.402}, "sites": [["Ca", "2a", 0, 0, 0], ["La", "4j", 0.5, 0, 0.1453], ["Cu", "4j", 0.5, 0, 0.4071], ["Zn", "4i", 0, 0, 0.25], ["Si", "4i", 0, 0, 0.4514], ["Si", "4j", 0.5, 0, 0.3097]], "relaxed_in": "r²SCAN", "starting_structure": "a calculated one from the Open Quantum Materials Database"}, "ground_state": {"method": "r²SCAN", "program": "dft", "energy_above_hull_meV_per_atom": 47, "magnetic_order": "none"}, "notes_on_the_results": {"notes": ["By Löwdin's projections, Cu's d orbitals hold 9.69 electrons, and dxy + dx²−y² − (dxz + dyz)/2 − dz² is −0.05, with z along the axis of Vzz. These counts move charge from anions to cations, so they compare only between sites with like neighbours, and to about 0.03 electron. A positive imbalance makes Vzz more positive, but uneven p orbitals, which aren't counted, often outweigh it.", "At Ca, La, Zn, Si1 and Si2, a coarser mesh of k-points may change the gradient by up to a quarter, or by 0.04 × 10²¹ V/m² where it is small."]}, "run_times": {"this_property": ["r²SCAN single point with electric field gradients (11 atoms, 880 k-points): 16 s on 16 vCPUs (AMD EPYC).", "r²SCAN single point with electric field gradients (11 atoms, 400 k-points): 39 s on 4 vCPUs (AMD EPYC).", "r²SCAN single point (11 atoms, 400 k-points): 46 s on 4 vCPUs (AMD EPYC).", "Together these used 9.9 vCPU-minutes."]}}